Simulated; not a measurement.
{"formula": "AgGa3", "space_group": "Pmm2", "property": "relaxed structure and formation energy", "method": {"name": "r²SCAN", "program": "dft", "known_error": "On alloys and other crystals with few anions or none in our tests, it missed measured formation enthalpies by 0.05 eV per atom and volumes by 1.5% on average. Its competing phases and elements may have used any of our builds. Put on one zero, their energies agreed within 0.13 meV per atom in nine of ten, but about one magnetic run in fifty ended in another state."}, "notes": ["A learned potential took the relaxation's first steps, and DFT finished it. No distortion of lower symmetry was looked for, except any that an order of spins or orbitals brings, so the crystal may be unstable against one.", "The hull is built from a list of measured and predicted phases of these elements, in the same method. Most of those were relaxed by a learned potential and then loosely by DFT, which in a few left the potential's cell as it was.", "In our tests the cohesive energies of 22 transition metals missed by 0.4 eV per atom on average, and a compound carries its elements' errors in proportion.", "The states at the Fermi level are averaged over about 0.1 eV.", "A label such as Ga1 counts that element's sites, in the structure's order.", "The formation energy is relative to fcc Ag and α-Ga."], "structure": {"cell": {"a": 2.914, "b": 2.964, "c": 8.279}, "sites": [["Ag", "1a", 0, 0, 0], ["Ga", "1b", 0, 0.5, 0.2733], ["Ga", "1c", 0.5, 0, 0.5043], ["Ga", "1d", 0.5, 0.5, 0.7741]], "relaxed_in": "r²SCAN", "before_relaxation": {"source": "a calculated one from the Alexandria database", "space_group": "Pmm2", "cell": {"a": 2.882, "b": 3.094, "c": 8.348}, "sites": [["Ag", "1a", 0, 0, 0], ["Ga", "1b", 0, 0.5, 0.2697], ["Ga", "1c", 0.5, 0, 0.5024], ["Ga", "1d", 0.5, 0.5, 0.7721]]}}, "values": {"formation_energy_eV_per_atom": 0.074, "energy_above_hull_meV_per_atom": 79, "cohesive_energy_eV_per_atom": 2.77, "band_gap_eV": 0.0, "states_at_fermi_level_per_eV_per_atom": 0.28, "unenhanced_sommerfeld_coefficient_mJ_per_K2_per_mol_of_atoms": 0.67, "density_g_per_cm3": 7.36, "volume_Å3_per_atom": 17.88, "magnetic_order": "none", "dimensions_of_bonding": 3, "is_polar": true, "nearest_neighbours_Å": {"Ga–Ga": 2.68, "Ag–Ga": 2.7}, "neighbours": {"Ag": "6 Ga (2 at 2.70 and 4 at 2.80 Å) and 4 Ag (2 at 2.91 and 2 at 2.96 Å)", "Ga1": "2 Ag at 2.70 Å and 8 Ga (4 at 2.82, 2 at 2.91 and 2 at 2.96 Å)", "Ga2": "10 Ga at 2.68 to 2.96 Å", "Ga3": "6 Ga (2 at 2.68, 2 at 2.91 and 2 at 2.96 Å) and 4 Ag at 2.80 Å"}, "lowest_mixture_of_other_formulas": [{"formula": "Ga", "share_of_atoms": 0.667}, {"formula": "Ag3Ga", "space_group": "R3", "share_of_atoms": 0.333, "formation_energy_eV_per_atom": -0.014, "structure_is_by_analogy": true}], "energy_above_that_mixture_meV_per_atom": 79}, "notes_on_the_results": {"notes": ["Another structure of this formula, one from the Materials Project in space group I4/mmm, lies 59 meV per atom above the crystal.", "The relaxed crystal is itself among the listed phases, one from Alexandria.", "No moments survive from a start with parallel spins."]}, "run_times": {"relaxation_and_ground_state": ["The learned potential PET-MAD, first guess at the structure, which DFT may not use (4 atoms): 7 s on 4 vCPUs (AMD EPYC).", "r²SCAN single point, 3 runs (4 atoms): from 6 s (120 k-points, spin-polarised) to 11 s (432 k-points, spin-polarised, light settings) on 4 vCPUs (AMD EPYC), summing to 24 s.", "r²SCAN relaxation (4 atoms, 528 k-points, 5 steps): 12 s on 4 vCPUs (AMD EPYC).", "r²SCAN relaxation (4 atoms, 2,860 k-points, 5 steps): 16 s on 16 vCPUs (AMD EPYC).", "r²SCAN single point with band energies (4 atoms, 616 k-points, bands at 497 k-points): 15 s on 4 vCPUs (AMD EPYC).", "Together these used 8.1 vCPU-minutes."]}}